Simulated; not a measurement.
{"formula": "CuSbAs2", "space_group": "I-42d", "property": "vacancy", "of": {"defect": "Cu vacancy", "charge": 0}, "method": {"name": "r²SCAN+rVV10 supercell, relaxed in a fixed cell", "program": "dft", "known_error": "In 25 pure metals the vacancy's energy was 0.3 eV from the measured one on average and up to 1.1 eV off; no alloy or metallic compound was checked, and of magnetic compounds only two oxides, whose O vacancies were 0.3 and 0.9 eV too high."}, "notes": ["It is in a supercell of 48 atoms that repeats every 10.8 Å.", "The values leave out spin–orbit coupling."], "caution": "Some of these results are doubtful; see the notes after them.", "structure": {"cell": {"a": 5.745, "c": 11.568}, "sites": [["Cu", "4a", 0, 0, 0], ["Sb", "4b", 0, 0, 0.5], ["As", "8d", 0.2059, 0.25, 0.125]], "relaxed_in": "r²SCAN+rVV10", "starting_structure": "a calculated one from the Alexandria database"}, "values": {"formation_energy_with_its_atom_put_in_its_element_eV": 0.58, "the_same_with_no_atom_moved_eV": 0.85, "element_as": "fcc Cu (space group Fm-3m)", "change_of_net_moment_muB": 0.0}, "ground_state": {"method": "r²SCAN+rVV10", "program": "dft", "energy_above_hull_meV_per_atom": 67, "magnetic_order": "none"}, "notes_on_the_results": {"notes": ["Relaxing moves the nearest atoms: 4 As by 0.20 Å inwards on average.", "A learned potential (PET-OMat) gave DFT its first guess, and found no other low minimum by pushing the atoms around this vacancy.", "The crystal lies above a mixture that has elemental Cu, so Cu's chemical potential in it may be above the element's, which would raise the energy by as much."]}, "run_times": {"this_property": ["The learned potential PET-OMat, relaxations of a supercell with a vacancy (47 atoms, 1 defect position): 27 s on 16 vCPUs (AMD EPYC).", "r²SCAN+rVV10 relaxation in a fixed cell, 2 runs (3×3×3 k-mesh): 85 s (47 atoms, 5 steps) and 99 s (48 atoms, 4 steps) on 16 vCPUs (AMD EPYC).", "r²SCAN+rVV10 single point, 5 runs: from 36 s (8 atoms, 840 k-points) to 3.2 min (47 atoms, 140 k-points) on 16 vCPUs (AMD EPYC), summing to 8.9 min.", "r²SCAN+rVV10 single point (8 atoms, 162 k-points): 29 s on 4 vCPUs (AMD EPYC).", "Together these used 3.3 vCPU-hours.", "Its runs, timed or not, include those on the perfect crystal, but not any shared ones behind its element's energy."]}}